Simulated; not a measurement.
{"formula": "ThReI", "space_group": "R-3m", "property": "orbital make-up of the electronic states", "method": {"name": "r²SCAN+rVV10, with Löwdin's projections of the states", "program": "our DFT code", "known_error": "In our tests on 61 crystals, our DFT code and VASP agreed within 0.05 eV on a centre and 1 point on a share nine times in ten, but another choice of orbitals often changes a share by 10 to 60% of itself, and typically moves a centre by 0.1 eV, or by 0.3 for an early metal's d and 0.7 for a metal's p."}, "notes": ["Our DFT code projects the states on free atoms' orbitals, made orthogonal by Löwdin's method, and our own script averages over energy, so counts and shares are approximate.", "A shell's centre is the mean energy of the middle 80% of its filled states, over all its element's atoms, and its marks are the means around their 10% and 90% points. Its count includes its share of the bonds, so a formally empty shell has one too.", "Energies are from the Fermi level, and states are counted down to −12 eV, or −17 for Th 6d and I 5p. A shell may have gaps between its marks, so its centre is a mean and needn't be a level. Weight in a distant band can pull a mark far out, and the centre too.", "Densities of states are of both spins, and are converged to about 5%, except beside narrow peaks and in dips. Those at the Fermi level are averaged over about 0.1 eV, so beside a steep edge they take in its tail.", "The rest of the states lies in shells that aren't named, such as most elements' outer s, or in no orbital, as between the atoms. Most metals' empty p shells aren't projected on, so their neighbours' counts and shares take in part of that weight.", "The d shell of Th is wide enough to take in part of the neighbours' states, so its weight in the filled states and at the Fermi level can be too high.", "The f shell of Th is empty in the free atom, so its count is mixed in from other states, and its weight in the filled states and at the Fermi level depends much on the projection."], "structure": {"cell": {"a": 4.22, "c": 36.149}, "sites": [["Th", "6c", 0, 0, 0.0566], ["Re", "6c", 0, 0, 0.3415], ["I", "6c", 0, 0, 0.2141]], "relaxed_in": "r²SCAN+rVV10", "starting_structure": "a calculated one from the Alexandria database"}, "values": {"filled_shells": {"Th 6d": {"electrons_per_atom": 2.7, "centre_eV": -2.92, "lower_mark_eV": -5.8, "upper_mark_eV": -0.5}, "Th 5f": {"electrons_per_atom": 0.5, "centre_eV": -2.24, "lower_mark_eV": -4.1, "upper_mark_eV": -0.3}, "Re 5d": {"electrons_per_atom": 5.9, "centre_eV": -2.9, "lower_mark_eV": -4.5, "upper_mark_eV": -1.1}, "I 5p": {"electrons_per_atom": 5.2, "centre_eV": -4.0, "lower_mark_eV": -5.1, "upper_mark_eV": -2.7}}, "states_at_the_fermi_level_per_eV_per_atom": 0.52, "mean_states_per_eV_per_atom_in_ranges_from_the_fermi_level": {"−1.5 to 0 eV": 0.46, "−0.3 to 0 eV": 0.54, "0 to 0.3 eV": 0.41, "0 to 1.5 eV": 0.82}, "shares_at_the_fermi_level_percent": {"Th 6d": 39, "Re 5d": 32, "Th 5f": 12, "I 5p": 4, "the rest": 14}, "states_at_the_fermi_level_per_eV_per_atom_of_its_element": {"Th 6d": 0.6, "Th 5f": 0.18, "Re 5d": 0.5, "I 5p": 0.064}}, "ground_state": {"method": "r²SCAN+rVV10", "program": "our DFT code", "energy_above_hull_meV_per_atom": 0, "magnetic_order": "none"}, "notes_on_the_results": {"notes": ["Within 1.5 eV of the Fermi level the density of states, per eV and atom and averaged over about 0.1 eV, is highest (1.27) at +0.80 eV. Within 1.5 eV of the Fermi level it is lowest (0.33) at +0.25 eV.", "These states are calculated without spin–orbit coupling, which would split I 5p, Re 5d, Th 5f and Th 6d."]}, "run_times": {"this_property": ["Our DFT code, r²SCAN+rVV10 single point with density of states (6 atoms, 10×10×10 k-mesh, 18×18×18 k-mesh for the density of states): 70 s on 16 vCPUs (Intel Xeon)."]}}